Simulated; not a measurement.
{"formula": "ZrAl2Si", "space_group": "I-4m2", "property": "electric field gradients and quadrupole couplings", "method": {"name": "r²SCAN", "program": "dft", "known_error": "In our tests on 74 crystals, 83 quadrupole couplings of various elements lay typically 10% from the measured ones, and within 25% four times in five, though small ones can be far off."}, "notes": ["The gradients are for atoms at rest. Vzz is the tensor's principal value of largest size. A coupling is the size of eQVzz/h, for the isotope's tabulated quadrupole moment Q (Stone, IAEA, INDC(NDS)-0833, 2021). A site's number counts its element's sites in the structure's order."], "caution": "Some of these results are doubtful; see the notes after them.", "structure": {"cell": {"a": 3.897, "c": 8.647}, "sites": [["Zr", "2a", 0, 0, 0], ["Al", "2b", 0, 0, 0.5], ["Al", "2c", 0, 0.5, 0.25], ["Si", "2d", 0, 0.5, 0.75]], "relaxed_in": "r²SCAN", "starting_structure": "a calculated one from the Materials Project"}, "values": {"sites": {"Zr": {"Vzz_1e21_V_per_m2": -3.2, "asymmetry": 0.0, "isotope": "91Zr", "quadrupole_coupling_size_MHz": 13.6, "highest_NQR_line_MHz": 4.09}, "Al1": {"Vzz_1e21_V_per_m2": 4.11, "asymmetry": 0.0, "Vzz_axis": "along c", "isotope": "27Al", "quadrupole_coupling_size_MHz": 14.6, "highest_NQR_line_MHz": 4.37}, "Al2": {"Vzz_1e21_V_per_m2": -2.55, "asymmetry": 0.0, "Vzz_axis": "along c", "isotope": "27Al", "quadrupole_coupling_size_MHz": 9.03, "highest_NQR_line_MHz": 2.71}, "Si": {"Vzz_1e21_V_per_m2": -0.68, "asymmetry": 0.0}}}, "ground_state": {"method": "r²SCAN", "program": "dft", "energy_above_hull_meV_per_atom": 52, "magnetic_order": "none"}, "notes_on_the_results": {"notes": ["By Löwdin's projections, Al1's p orbital along the axis of Vzz holds 0.51 electrons, and the two across it 0.73 each on average; Al2's p orbital along the axis of Vzz holds 0.83 electrons, and the two across it 0.65 each on average. These counts move charge from anions to cations, so they compare only between sites with like neighbours, and to about 0.03 electron. In our tests such counts followed large changes of a gradient, but not always those of about 10%.", "At Zr and Si, a coarser mesh of k-points may change the gradient by up to a quarter, or by 0.04 × 10²¹ V/m² where it is small.", "The remaining notes are on the crystal's structure and ground state.", "Another structure of this formula, one from Alexandria in space group I4/mmm, lies 10 meV per atom below the crystal."]}, "run_times": {"this_property": ["r²SCAN single point with electric field gradients (4 atoms, 16,000 k-points): 23 s on 16 vCPUs (Intel Xeon).", "r²SCAN single point with electric field gradients (4 atoms, 6,615 k-points): 28 s on 4 vCPUs (Intel Xeon).", "r²SCAN single point (4 atoms, 3,200 k-points): 16 s on 4 vCPUs (Intel Xeon).", "Together these used 9.1 vCPU-minutes."]}}